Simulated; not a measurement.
{"formula": "Rb5Au2OCl", "space_group": "Immm", "property": "relaxed structure and formation energy", "method": {"name": "r²SCAN+rVV10", "program": "our DFT code"}, "notes": ["A learned potential took the relaxation's first steps, and DFT finished it. No distortion of lower symmetry was looked for, except any that an order of spins or orbitals brings, so the crystal may be unstable against one.", "The values with spin–orbit coupling rest on a further run, with no atom moved. All the others leave it out. In our tests on six compounds, our DFT code and VASP differed by 0.01 eV per atom on average in the coupling's effect on the formation energy.", "The hull is built from a list of measured and predicted phases of these elements, in the same method. Most of those were relaxed by a learned potential and then loosely by DFT, which in a few left the potential's cell as it was.", "In our tests the cohesive energies of 22 transition metals missed by 0.4 eV per atom on average, and a compound carries its elements' errors in proportion.", "A label such as Rb1 counts that element's sites, in the structure's order.", "The formation energy is relative to bcc Rb, fcc Au, O₂ molecules and Cl₂ molecules.", "Our list of phases has no other structure of this formula, so none was compared."], "caution": "Some of these results are doubtful; see the notes after them.", "values": {"formation_energy_eV_per_atom": -0.919, "energy_above_hull_meV_per_atom": 84, "cohesive_energy_eV_per_atom": 2.69, "band_gap_eV": 1.0, "gap_is_direct": false, "least_direct_gap_eV": 1.02, "density_g_per_cm3": 4.53, "volume_Å3_per_atom": 35.57, "magnetic_order": "none", "formation_energy_with_spin_orbit_eV_per_atom": -0.888, "band_gap_with_spin_orbit_eV": 0.95, "least_direct_gap_with_spin_orbit_eV": 0.97, "dimensions_of_bonding": 3, "is_polar": false, "nearest_neighbours_Å": {"Rb–O": 2.63, "Rb–Au": 3.38, "Rb–Cl": 3.72}, "neighbours": {"Rb1": "2 O at 2.63 Å (180° apart), 2 Au at 3.38 Å and 2 Cl at 3.72 Å", "Rb2": "1 O at 2.68 Å, 3 Au (1 at 3.43 and 2 at 3.54 Å), 5 Rb at 3.69 to 3.84 Å and 2 Cl at 3.74 Å", "Au": "7 Rb (1 at 3.38, 2 at 3.43 and 4 at 3.54 Å)", "O": "6 Rb (2 at 2.63 and 4 at 2.68 Å) [ORb₆ octahedron]", "Cl": "10 Rb (2 at 3.72 and 8 at 3.74 Å)"}, "lowest_mixture_of_other_formulas": [{"formula": "Rb3OCl", "space_group": "Pnma", "share_of_atoms": 0.556, "formation_energy_eV_per_atom": -1.596, "structure_is_from": "the Materials Project"}, {"formula": "RbAu", "space_group": "Cmcm", "share_of_atoms": 0.444, "formation_energy_eV_per_atom": -0.26, "structure_is_from": "Alexandria"}], "energy_above_that_mixture_meV_per_atom": 84}, "structure": {"cell": {"a": 5.257, "b": 7.44, "c": 16.371}, "sites": [["Rb", "2a", 0, 0, 0], ["Rb", "8l", 0, 0.2482, 0.3827], ["Au", "4i", 0, 0, 0.2064], ["O", "2b", 0, 0.5, 0.5], ["Cl", "2d", 0.5, 0, 0.5]], "relaxed_in": "r²SCAN+rVV10", "before_relaxation": {"source": "a calculated one from the Alexandria database", "space_group": "Immm", "cell": {"a": 5.423, "b": 7.874, "c": 16.775}, "sites": [["Rb", "2a", 0, 0, 0], ["Rb", "8l", 0, 0.2558, 0.3825], ["Au", "4i", 0, 0, 0.2082], ["O", "2b", 0, 0.5, 0.5], ["Cl", "2d", 0.5, 0, 0.5]]}}, "notes_on_the_results": {"notes": ["The RbAu in the mixture lies 20 meV per atom below a measured form, which is in space group Pm-3m (COD 1517938).", "No moments survive from a start with parallel spins.", "The band gap is indirect, from the zone-boundary point k = (0, 0.5, 0.5) to the zone-boundary point k = (0.5, 0.5, 0). The least direct gap lies at a point near k = (0, 0.24, 1). Here k is in the reciprocal axes of the conventional cell.", "In our tests on compounds of Rh, Ir, Pd, Pt or Au with oxygen or a halogen, so narrow a gap in r²SCAN+rVV10 was typically 45 to 65% narrower than HSE06's, which may itself be too wide."], "on_the_method": {"known_error": "On compounds with a large volume per atom in our tests, it missed measured formation enthalpies by 0.06 eV per atom and volumes by 1.7% on average. Its competing phases and elements may have used any of our builds. Put on one zero, their energies agreed within 0.13 meV per atom in nine of ten, but about one magnetic run in fifty ended in another state."}}, "run_times": {"relaxation_and_ground_state": ["The learned potential PET-MAD, first guess at the structure, which DFT may not use (9 atoms): 15 s on 4 vCPUs (AMD EPYC).", "Our DFT code, r²SCAN+rVV10 single point, 2 runs (9 atoms): 8 s (24 k-points) and 19 s (36 k-points, spin-polarised) on 4 vCPUs (Intel Xeon).", "Our DFT code, r²SCAN+rVV10 relaxation (9 atoms, 36 k-points, 6 steps): 25 s on 4 vCPUs (Intel Xeon).", "Our DFT code, r²SCAN+rVV10 relaxation (9 atoms, 135 k-points, 2 steps): 10 s on 16 vCPUs (Intel Xeon).", "Our DFT code, r²SCAN+rVV10 single point with band energies (9 atoms, 36 k-points, bands at 61 k-points): 9 s on 16 vCPUs (Intel Xeon).", "Our DFT code, r²SCAN+rVV10 single point with band energies (9 atoms, 36 k-points, bands at 33 k-points): 14 s on 4 vCPUs (Intel Xeon).", "Our DFT code, r²SCAN+rVV10+SOC single point with band energies (9 atoms, 24 k-points, bands at 10 k-points): 10 s on 16 vCPUs (AMD EPYC).", "Together these used 13 vCPU-minutes."]}}